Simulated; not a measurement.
{"formula": "Pd2MnAl", "space_group": "Fm-3m", "property": "phonon spectrum", "method": {"name": "harmonic phonons by finite displacements in r²SCAN", "program": "The DFT code for the forces and phonopy 4.13 for the interpolation, with our own scripts for the force constants and sums", "known_error": "In our tests on crystals that r²SCAN makes magnetic metals, the highest optical frequency at Γ, without any longitudinal shift, was typically 4% from the measured one and at worst 19% (12 crystals), but it gave a stable ferromagnet (hcp Co) a large imaginary mode in two programs."}, "notes": ["The force constants are from frozen waves at 6 distinct wavevectors, on a superlattice that is at least 12 Å across.", "The electrons are smeared by 0.15 eV, which weakens any anomaly that comes from the Fermi surface.", "The sums over the modes are given whether or not the crystal survives to each temperature, and leave out anharmonicity, thermal expansion, the electrons' part and the spins' part.", "The k-points can move a metal's low modes far: in our tests a denser mesh raised one by half in one metal, and made a large imaginary one real in another.", "An instability that the Fermi surface causes between the calculated wavevectors could be missed, as could a weak one to a uniform strain.", "The Debye temperature is that of a Debye spectrum with the same mean frequency, and can lie far from the usual one, which rests on the sound waves.", "The dispersion's lines are in the reciprocal axes of the conventional cell, and run from Γ up to the wave that doubles the primitive cell. A point with * is interpolated, which is least sure for the lowest branches, and can make a real mode imaginary.", "The remaining notes are on the crystal's structure and ground state.", "r²SCAN can give a metal moments that are too large, or that the real one lacks, and can choose the wrong order."], "caution": "The crystal's structure or ground state is in some doubt; see the notes after the results.", "structure": {"cell": {"a": 6.151}, "sites": [["Pd", "8c", 0.25, 0.25, 0.25], ["Mn", "4a", 0, 0, 0], ["Al", "4b", 0.5, 0.5, 0.5]], "relaxed_in": "r²SCAN", "starting_structure": "a calculated one from the Materials Project"}, "values": {"has_imaginary_modes": false, "highest_frequency_cm-1": 284, "optical_frequencies_at_gamma_cm-1": [129, 129, 129, 221, 221, 221, 254, 254, 254], "frequencies_at_zone_boundary_cm-1": {"L": [76, 76, 105, 105, 119, 123, 220, 220, 222, 249, 249, 262], "X": [85, 85, 110, 115, 115, 155, 188, 210, 210, 260, 260, 284]}, "dispersion_cm-1": {"(ζ, 0, 0)": {"ζ = 0": [0, 0, 0, 129, 129, 129, 221, 221, 221, 254, 254, 254], "ζ = 1/4*": [42, 42, 55, 123, 126, 126, 219, 219, 221, 252, 255, 255], "ζ = 1/2": [75, 75, 103, 113, 117, 117, 214, 215, 215, 257, 257, 259], "ζ = 3/4*": [88, 88, 109, 112, 112, 140, 197, 211, 211, 259, 259, 276], "ζ = 1": [85, 85, 110, 115, 115, 155, 188, 210, 210, 260, 260, 284]}, "(ζ, ζ, 0)": {"ζ = 0": [0, 0, 0, 129, 129, 129, 221, 221, 221, 254, 254, 254], "ζ = 1/4*": [17, 56, 88, 118, 123, 124, 217, 221, 221, 252, 253, 256], "ζ = 1/2": [48, 88, 108, 110, 113, 128, 207, 220, 222, 250, 258, 264], "ζ = 3/4*": [74, 104, 106, 112, 112, 135, 196, 214, 218, 256, 261, 277], "ζ = 1": [85, 85, 110, 115, 115, 155, 188, 210, 210, 260, 260, 284]}, "(ζ, ζ, ζ)": {"ζ = 0": [0, 0, 0, 129, 129, 129, 221, 221, 221, 254, 254, 254], "ζ = 1/8*": [22, 22, 61, 125, 126, 126, 220, 221, 221, 253, 253, 254], "ζ = 1/4*": [45, 45, 100, 120, 120, 120, 220, 220, 220, 252, 252, 255], "ζ = 3/8*": [66, 66, 109, 111, 111, 127, 220, 220, 221, 250, 250, 259], "ζ = 1/2": [76, 76, 105, 105, 119, 123, 220, 220, 222, 249, 249, 262]}}, "density_of_states": {"bin_width_cm-1": 20, "percent_of_modes": [0, 1, 2, 6, 8, 23, 9, 1, 0, 2, 17, 7, 15, 10, 0]}, "mean_frequency_cm-1": 169, "mean_frequency_by_element_cm-1": {"Pd": 117, "Mn": 199, "Al": 243}, "debye_temperature_of_the_mean_frequency_K": 325, "widest_gap_cm-1": 33, "branch_groups": [{"branches": 6, "range_cm-1": [0, 155], "kinetic_energy_percent": {"Pd": 89}}, {"branches": 3, "range_cm-1": [188, 228], "kinetic_energy_percent": {"Mn": 73, "Pd": 14, "Al": 13}}, {"branches": 3, "range_cm-1": [249, 284], "kinetic_energy_percent": {"Al": 82, "Mn": 11}}], "zero_point_energy_meV_per_atom": 31.5, "vibrational_free_energy_meV_per_atom": {"50 K": 31, "100 K": 27, "200 K": 8, "298 K": -21, "600 K": -155, "1000 K": -392}, "vibrational_entropy_J_per_K_mol_atoms": {"50 K": 3.4, "100 K": 11.2, "200 K": 24.4, "298 K": 33.5, "600 K": 50.3, "1000 K": 63.0}, "isochoric_heat_capacity_J_per_K_mol_atoms": {"50 K": 7.2, "100 K": 15.6, "200 K": 21.7, "298 K": 23.4, "600 K": 24.5, "1000 K": 24.8}, "isochoric_specific_heat_at_298_K_J_per_g_K": 0.318, "mean_on_site_force_constant_N_per_m": {"Pd": 100, "Mn": 137, "Al": 97}, "rms_displacement_along_one_axis_at_298_K_Å": {"Pd": 0.093, "Mn": 0.087, "Al": 0.091}, "rms_displacement_along_one_axis_at_0_K_Å": {"Pd": 0.04, "Mn": 0.043, "Al": 0.053}}, "ground_state": {"method": "r²SCAN", "program": "dft", "energy_above_hull_meV_per_atom": 17, "magnetic_order": "ferromagnetic", "kind_of_order_is_decided_in_this_method": false}, "notes_on_the_results": {"notes": ["The zone's boundary is listed only where a wave doubles the cell. The softest mode there has 82% of its kinetic energy on Pd and 18% on Mn, and moves the atoms mostly across the wavevector.", "The forces are those of its calculated ferromagnetic order at 0 K.", "The remaining notes are on the crystal's structure and ground state.", "The magnetic order is undecided, since the lowest states are too close to rank with confidence."]}, "run_times": {"this_property": ["r²SCAN single point (4 atoms, 3,456 k-points, spin-polarised): 15 s on 4 vCPUs (AMD EPYC).", "r²SCAN single point, 11 runs (spin-polarised): from 51 s (4 atoms, 3,456 k-points) to 3.1 min (16 atoms, 864 k-points) on 16 vCPUs (AMD EPYC), summing to 22 min.", "phonopy, phonon spectrum and thermal properties from given force constants (4 atoms): 2 s on 4 vCPUs (AMD EPYC).", "phonopy, phonon density of states from given force constants (4 atoms): 2 s on 4 vCPUs (AMD EPYC).", "phonopy, phonon dispersion from given force constants (4 atoms): 2 s on 4 vCPUs (AMD EPYC).", "Together these used 5.9 vCPU-hours."]}}